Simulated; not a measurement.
{"material": "amorphous Mg₀.₆Zr₀.₄O₁.₄ on Ge₇Sn", "family": "amorphous insulators on silicon, germanium and other cubic channels", "design": {"channel": "Ge7Sn", "host": "Mg", "guest": "Zr", "share": 0.4, "nitrogen": 0}, "what": "one periodic stack of amorphous Mg₀.₆Zr₀.₄O₁.₄ and Ge₇Sn(001), with two interfaces", "formula": "Mg36Sn12Zr24Ge76O100", "method": "A stack is periodic, with two abrupt interfaces on Ge₇Sn(001), and has no native oxide, interlayer, hydrogen or fixed charge. The insulator has just enough extra anions to take the electrons of the faces' cut bonds. The channel is an unstrained, ordered cell of eight atoms, and not a random alloy. The insulator was melted and quenched between the faces by the learned potential PET-MAD, with every mass set to 25 u, under restraints that keep the channel whole, its back bonds free of anions, the anions apart and the film unpolarised. Then r²SCAN relaxed it for up to about eight steps at one k-point, with the channel's inner planes held, and lined up the two sides by the potentials at their atoms. The insulator's edges are medians over 6 cells of the glass alone, which PET-MAD quenched and r²SCAN relaxed. They are from PBE0 with 1/ε∞ of exact exchange, in one snapshot of PET-MAD's zero-point and 300 K vibrations. The channel's edges are HSE06's at r²SCAN's lattice, with the valence edge raised as spin–orbit coupling raises r²SCAN's. The code is our DFT code, but for the channel's lattice and spin–orbit shift and the glass's ε∞, which are VASP's.", "check_against_measurements": {"summary": "This method failed its check, against internal photoemission from one group on 12 channels and photoemission from seven groups on silicon. Between channels, a change in the insulator's conduction edge over the channel's valence edge was 0.68 eV off (root mean square), where 0.5 was allowed and predicting no change gives 0.70. A change of insulator was 0.69 eV off for electrons, against 0.64, and 0.87 for holes, against 0.92. Without silica, both were about twice as far off as predicting no change. Against internal photoemission, the conduction edges of insulators other than silica lay 0.5 eV too low on silicon, on average, and 0.5 eV too high on germanium. Barriers for holes were 0.7 eV too high on average, and Al₂O₃'s and HfO₂'s on silicon 0.9 to 2.3 eV too high. Nine of the alloy channels weren't compared, SiGe among them. The channel's gap, which the barrier for electrons subtracts, is unchecked, as are the density, the permittivity and the bonds.", "properties": {}}, "caveats": ["The potential feels no long-range field, and it sets where the ions near the interface end up, and so the interface's dipole. Melting eight pairs again in r²SCAN moved their mean barriers by up to 0.7 eV, and the standard errors leave that out.", "A stack has a gap if r²SCAN gives it over 0.3 eV at its one k-point. The others are averaged in, and the mean is unsound if they are the majority.", "By our own rule, a cell is partly crystallised if its cations' strongest Bragg peak is over half a perfect crystal's. Glassy ones have 0.15 to 0.4 of it, and some lie between.", "The hybrid's gaps of these glasses can miss those of real films by about 2 eV either way. Silica's is 9.9 eV against a measured 8.9 (Afanas'ev and Stesmans, 2000)."], "caution": "Some of these results are doubtful; see the notes after them.", "this_stack": {"electron_barrier_ev": 2.767, "hole_barrier_ev": 3.232, "r2scan_gap_at_one_k_point_ev": 0.83}, "mean_of_all_stacks": {"electron_barrier_ev": 2.922, "hole_barrier_ev": 3.078, "percent_with_a_gap": 100.0}, "partly_crystallised": false, "strongest_bragg_peak_of_the_cations": 0.159, "mean_atom_of_the_channel_faces": {"bonds_to_insulator_anions": 2.125, "bonds_to_insulator_cations": 0.25, "bonds_along_the_face": 0.125, "share_with_under_four_bonds": 0.0}, "largest_force_left_ev_angstrom": 0.128, "quench_ps": 14.1, "structure_from_learned_potential": {"lattice_angstrom": [[11.592, 0.0, 0.0], [0.0, 11.592, 0.0], [0.0, 0.0, 31.944]], "sites_fractional": [["Ge", 0.9649, 0.9603, 0.4777], ["Ge", 0.2551, 0.2816, 0.4575], ["Ge", 0.033, 0.5163, 0.46], ["Ge", 0.1711, 0.7765, 0.4689], ["Ge", 0.5682, 0.0349, 0.4486], ["Ge", 0.6771, 0.2241, 0.4729], ["Ge", 0.4747, 0.4819, 0.4467], ["Ge", 0.7563, 0.7924, 0.4523], ["Ge", 0.133, 0.3887, 0.4075], ["Sn", 0.3748, 0.1203, 0.4166], ["Ge", 0.0969, 0.893, 0.4074], ["Sn", 0.3531, 0.6588, 0.417], ["Ge", 0.6224, 0.3611, 0.4108], ["Sn", 0.8933, 0.1121, 0.4148], ["Ge", 0.6344, 0.8878, 0.3995], ["Sn", 0.8745, 0.6259, 0.4158], ["Ge", 0.0074, 0.2572, 0.3652], ["Ge", 0.2461, 0.9967, 0.365], ["Ge", 0.9977, 0.7494, 0.3633], ["Ge", 0.2572, 0.5105, 0.3633], ["Ge", 0.4975, 0.2472, 0.3638], ["Ge", 0.7606, 0.0078, 0.3593], ["Ge", 0.5013, 0.7526, 0.3638], ["Ge", 0.7458, 0.4934, 0.3667], ["Ge", 0.125, 0.125, 0.319], ["Ge", 0.375, 0.375, 0.319], ["Ge", 0.125, 0.625, 0.319], ["Ge", 0.375, 0.875, 0.319], ["Ge", 0.625, 0.125, 0.319], ["Ge", 0.875, 0.375, 0.319], ["Ge", 0.625, 0.625, 0.319], ["Ge", 0.875, 0.875, 0.319], ["Ge", 0.0041, 0.9959, 0.2752], ["Ge", 0.2459, 0.2541, 0.2752], ["Ge", 0.0041, 0.4959, 0.2752], ["Ge", 0.2459, 0.7541, 0.2752], ["Ge", 0.5041, 0.9959, 0.2752], ["Ge", 0.7459, 0.2541, 0.2752], ["Ge", 0.5041, 0.4959, 0.2752], ["Ge", 0.7459, 0.7541, 0.2752], ["Ge", 0.125, 0.375, 0.2283], ["Sn", 0.375, 0.125, 0.2283], ["Ge", 0.125, 0.875, 0.2283], ["Sn", 0.375, 0.625, 0.2283], ["Ge", 0.625, 0.375, 0.2283], ["Sn", 0.875, 0.125, 0.2283], ["Ge", 0.625, 0.875, 0.2283], ["Sn", 0.875, 0.625, 0.2283], ["Ge", 0.0041, 0.2541, 0.1814], ["Ge", 0.2459, 0.9959, 0.1814], ["Ge", 0.0041, 0.7541, 0.1814], ["Ge", 0.2459, 0.4959, 0.1814], ["Ge", 0.5041, 0.2541, 0.1814], ["Ge", 0.7459, 0.9959, 0.1814], ["Ge", 0.5041, 0.7541, 0.1814], ["Ge", 0.7459, 0.4959, 0.1814], ["Ge", 0.125, 0.125, 0.1376], ["Ge", 0.375, 0.375, 0.1376], ["Ge", 0.125, 0.625, 0.1376], ["Ge", 0.375, 0.875, 0.1376], ["Ge", 0.625, 0.125, 0.1376], ["Ge", 0.875, 0.375, 0.1376], ["Ge", 0.625, 0.625, 0.1376], ["Ge", 0.875, 0.875, 0.1376], ["Ge", 0.0039, 0.0002, 0.0916], ["Ge", 0.2417, 0.2524, 0.0925], ["Ge", 0.9987, 0.5016, 0.0927], ["Ge", 0.247, 0.7525, 0.0943], ["Ge", 0.4982, 0.0029, 0.0934], ["Ge", 0.7543, 0.2486, 0.0914], ["Ge", 0.5083, 0.4954, 0.0926], ["Ge", 0.7484, 0.752, 0.0912], ["Ge", 0.1168, 0.3755, 0.0481], ["Sn", 0.3693, 0.1278, 0.0428], ["Ge", 0.1306, 0.8767, 0.0485], ["Sn", 0.3804, 0.6294, 0.0474], ["Ge", 0.6316, 0.372, 0.0464], ["Sn", 0.8775, 0.1211, 0.0385], ["Ge", 0.6278, 0.8869, 0.0496], ["Sn", 0.8774, 0.626, 0.0401], ["Ge", 0.988, 0.282, 0.9937], ["Ge", 0.2697, 0.963, 0.9977], ["Ge", 0.9974, 0.786, 0.9985], ["Ge", 0.2651, 0.4746, 0.0073], ["Ge", 0.5124, 0.2534, 0.9999], ["Ge", 0.7161, 0.0134, 0.9951], ["Ge", 0.4912, 0.7857, 0.0048], ["Ge", 0.7644, 0.4705, 0.994], ["O", 0.406, 0.1646, 0.7144], ["O", 0.8377, 0.4959, 0.7264], ["O", 0.1896, 0.6932, 0.5783], ["Mg", 0.9075, 0.5032, 0.5842], ["O", 0.075, 0.4775, 0.5948], ["O", 0.9556, 0.8701, 0.8838], ["O", 0.8475, 0.8241, 0.655], ["Mg", 0.4855, 0.9972, 0.6781], ["O", 0.8931, 0.1498, 0.8435], ["Zr", 0.8841, 0.7436, 0.8398], ["O", 0.304, 0.4983, 0.5549], ["O", 0.8069, 0.4926, 0.6367], ["O", 0.7442, 0.335, 0.7974], ["Zr", 0.2758, 0.1461, 0.6619], ["Zr", 0.7588, 0.9763, 0.6756], ["Mg", 0.8229, 0.8695, 0.9251], ["O", 0.4717, 0.7111, 0.7284], ["O", 0.0917, 0.0621, 0.8866], ["Mg", 0.8577, 0.555, 0.9095], ["O", 0.054, 0.9449, 0.5909], ["O", 0.2196, 0.5057, 0.8563], ["Mg", 0.0981, 0.3756, 0.7387], ["Zr", 0.3709, 0.6229, 0.8626], ["Mg", 0.9159, 0.3915, 0.6796], ["Zr", 0.0226, 0.1087, 0.6137], ["Zr", 0.6228, 0.6211, 0.539], ["O", 0.082, 0.7668, 0.9511], ["Zr", 0.509, 0.1089, 0.761], ["Mg", 0.5752, 0.115, 0.9265], ["O", 0.6375, 0.1133, 0.6914], ["O", 0.6361, 0.2594, 0.6111], ["O", 0.8772, 0.3777, 0.9724], ["O", 0.0229, 0.53, 0.9082], ["O", 0.393, 0.492, 0.7252], ["Mg", 0.6128, 0.7945, 0.712], ["O", 0.4556, 0.121, 0.6344], ["O", 0.132, 0.6233, 0.4843], ["Zr", 0.7562, 0.2362, 0.7383], ["Zr", 0.0232, 0.1266, 0.7188], ["Mg", 0.6486, 0.4333, 0.6042], ["O", 0.3396, 0.7053, 0.8022], ["O", 0.8587, 0.5473, 0.8467], ["Mg", 0.6761, 0.89, 0.5314], ["Zr", 0.3628, 0.6488, 0.5835], ["O", 0.0472, 0.687, 0.8357], ["O", 0.1135, 0.0496, 0.6672], ["Zr", 0.0455, 0.5005, 0.843], ["O", 0.9347, 0.2391, 0.5743], ["Mg", 0.8, 0.221, 0.6299], ["Zr", 0.1695, 0.888, 0.6995], ["O", 0.3131, 0.9711, 0.6761], ["Zr", 0.1755, 0.7661, 0.799], ["O", 0.4531, 0.2516, 0.807], ["Mg", 0.4504, 0.5888, 0.772], ["O", 0.0527, 0.3284, 0.8579], ["Zr", 0.7778, 0.6816, 0.6312], ["O", 0.9666, 0.2291, 0.6601], ["O", 0.1762, 0.2364, 0.7075], ["O", 0.9464, 0.2781, 0.7451], ["Mg", 0.4517, 0.1157, 0.8503], ["O", 0.7119, 0.9881, 0.9404], ["O", 0.949, 0.6615, 0.6103], ["Mg", 0.1403, 0.8464, 0.5526], ["Zr", 0.4589, 0.59, 0.6792], ["O", 0.4268, 0.4813, 0.8231], ["Zr", 0.6039, 0.6481, 0.9132], ["O", 0.3731, 0.3778, 0.4733], ["Mg", 0.7039, 0.4847, 0.6894], ["O", 0.8876, 0.875, 0.9805], ["Zr", 0.3072, 0.3425, 0.8305], ["Mg", 0.4132, 0.8534, 0.7675], ["Mg", 0.5515, 0.8348, 0.606], ["O", 0.611, 0.8932, 0.6592], ["O", 0.6548, 0.6485, 0.6771], ["O", 0.3788, 0.0573, 0.5461], ["O", 0.0141, 0.4747, 0.7826], ["O", 0.5167, 0.5287, 0.5791], ["O", 0.2627, 0.8364, 0.5075], ["O", 0.2973, 0.5492, 0.6398], ["O", 0.0632, 0.2564, 0.9445], ["O", 0.3783, 0.3783, 0.9949], ["O", 0.5811, 0.2928, 0.736], ["Mg", 0.9941, 0.0078, 0.8331], ["O", 0.4404, 0.7217, 0.6345], ["Mg", 0.3207, 0.3924, 0.6083], ["O", 0.7596, 0.8693, 0.7291], ["O", 0.1506, 0.9085, 0.8341], ["O", 0.4005, 0.0794, 0.9086], ["O", 0.5995, 0.1159, 0.9908], ["O", 0.4581, 0.5459, 0.9126], ["O", 0.27, 0.1631, 0.8441], ["Mg", 0.9186, 0.8216, 0.7473], ["O", 0.5967, 0.9812, 0.5746], ["O", 0.1881, 0.1801, 0.6049], ["O", 0.5243, 0.2782, 0.9458], ["Mg", 0.4134, 0.9048, 0.5231], ["O", 0.5245, 0.9453, 0.7365], ["O", 0.6792, 0.1147, 0.7821], ["O", 0.83, 0.2505, 0.4835], ["O", 0.2467, 0.89, 0.7577], ["O", 0.7195, 0.5248, 0.9429], ["O", 0.2855, 0.3171, 0.902], ["O", 0.5518, 0.9457, 0.4923], ["O", 0.8483, 0.0563, 0.6295], ["Zr", 0.1203, 0.5892, 0.6388], ["O", 0.524, 0.7066, 0.8626], ["Mg", 0.1367, 0.3953, 0.9178], ["O", 0.6076, 0.1415, 0.8688], ["O", 0.8441, 0.0843, 0.7247], ["Zr", 0.2486, 0.1429, 0.9068], ["Mg", 0.1462, 0.5398, 0.5425], ["Zr", 0.5206, 0.1378, 0.572], ["Mg", 0.9862, 0.5889, 0.7386], ["Mg", 0.2319, 0.0395, 0.8013], ["O", 0.3994, 0.2837, 0.5687], ["O", 0.5408, 0.5153, 0.4956], ["Mg", 0.1504, 0.6322, 0.9264], ["O", 0.5726, 0.7438, 0.9605], ["O", 0.6905, 0.75, 0.5825], ["O", 0.6007, 0.2307, 0.5202], ["O", 0.1215, 0.7615, 0.6603], ["O", 0.0756, 0.1062, 0.7827], ["Zr", 0.5404, 0.2603, 0.6696], ["O", 0.2298, 0.3541, 0.7771], ["O", 0.8573, 0.679, 0.7791], ["Mg", 0.7304, 0.1889, 0.836], ["O", 0.7774, 0.7184, 0.8943], ["O", 0.0113, 0.4402, 0.509], ["O", 0.7497, 0.5218, 0.5589], ["Zr", 0.786, 0.5112, 0.7861], ["Mg", 0.559, 0.3776, 0.791], ["O", 0.4725, 0.7575, 0.5514], ["O", 0.0588, 0.4969, 0.6909], ["O", 0.077, 0.7314, 0.7482], ["O", 0.8174, 0.9092, 0.4868], ["O", 0.5587, 0.4444, 0.6604], ["Mg", 0.9865, 0.1965, 0.892], ["O", 0.6781, 0.7377, 0.4952], ["O", 0.3784, 0.8655, 0.9803], ["Mg", 0.4081, 0.3962, 0.9349], ["O", 0.0177, 0.9429, 0.7222], ["Mg", 0.7739, 0.9839, 0.7721], ["O", 0.0029, 0.0793, 0.509], ["Mg", 0.2715, 0.1831, 0.5512], ["Mg", 0.4389, 0.4121, 0.5324], ["Zr", 0.1252, 0.8827, 0.9011], ["O", 0.6221, 0.5346, 0.7761], ["Mg", 0.3291, 0.3315, 0.724], ["O", 0.8849, 0.8951, 0.805], ["Mg", 0.9936, 0.2451, 0.8059], ["O", 0.2399, 0.7365, 0.8875], ["O", 0.201, 0.9895, 0.9482], ["Zr", 0.9787, 0.2524, 0.5163], ["O", 0.041, 0.8375, 0.4997], ["O", 0.4089, 0.0149, 0.8015], ["Mg", 0.9928, 0.823, 0.6255], ["O", 0.3613, 0.3118, 0.6604], ["O", 0.2205, 0.5052, 0.9552], ["O", 0.1743, 0.252, 0.5048], ["O", 0.7544, 0.3125, 0.682]]}, "structure_after_r2scan": {"lattice_angstrom": [[11.592, 0.0, 0.0], [0.0, 11.592, 0.0], [0.0, 0.0, 31.944]], "sites_fractional": [["Ge", 0.9376, 0.9885, 0.4929], ["Ge", 0.2373, 0.2845, 0.4572], ["Ge", 0.0193, 0.529, 0.4595], ["Ge", 0.149, 0.794, 0.4686], ["Ge", 0.5544, 0.037, 0.4505], ["Ge", 0.6589, 0.2236, 0.4736], ["Ge", 0.4591, 0.482, 0.448], ["Ge", 0.745, 0.8022, 0.4559], ["Ge", 0.1239, 0.3984, 0.408], ["Sn", 0.3641, 0.1249, 0.4177], ["Ge", 0.098, 0.8939, 0.4006], ["Sn", 0.3429, 0.6628, 0.4177], ["Ge", 0.6097, 0.3644, 0.412], ["Sn", 0.9387, 0.0674, 0.4126], ["Ge", 0.6266, 0.8936, 0.4015], ["Sn", 0.8623, 0.6374, 0.4156], ["Ge", 0.007, 0.2543, 0.367], ["Ge", 0.2506, 0.9976, 0.363], ["Ge", 0.9964, 0.7458, 0.3614], ["Ge", 0.256, 0.511, 0.363], ["Ge", 0.4938, 0.2459, 0.3637], ["Ge", 0.7627, 0.0055, 0.3621], ["Ge", 0.4989, 0.7513, 0.3643], ["Ge", 0.74, 0.4922, 0.3668], ["Ge", 0.125, 0.125, 0.319], ["Ge", 0.375, 0.375, 0.319], ["Ge", 0.125, 0.625, 0.319], ["Ge", 0.375, 0.875, 0.319], ["Ge", 0.625, 0.125, 0.319], ["Ge", 0.875, 0.375, 0.319], ["Ge", 0.625, 0.625, 0.319], ["Ge", 0.875, 0.875, 0.319], ["Ge", 0.0041, 0.9959, 0.2752], ["Ge", 0.2459, 0.2541, 0.2752], ["Ge", 0.0041, 0.4959, 0.2752], ["Ge", 0.2459, 0.7541, 0.2752], ["Ge", 0.5041, 0.9959, 0.2752], ["Ge", 0.7459, 0.2541, 0.2752], ["Ge", 0.5041, 0.4959, 0.2752], ["Ge", 0.7459, 0.7541, 0.2752], ["Ge", 0.125, 0.375, 0.2283], ["Sn", 0.375, 0.125, 0.2283], ["Ge", 0.125, 0.875, 0.2283], ["Sn", 0.375, 0.625, 0.2283], ["Ge", 0.625, 0.375, 0.2283], ["Sn", 0.875, 0.125, 0.2283], ["Ge", 0.625, 0.875, 0.2283], ["Sn", 0.875, 0.625, 0.2283], ["Ge", 0.0041, 0.2541, 0.1814], ["Ge", 0.2459, 0.9959, 0.1814], ["Ge", 0.0041, 0.7541, 0.1814], ["Ge", 0.2459, 0.4959, 0.1814], ["Ge", 0.5041, 0.2541, 0.1814], ["Ge", 0.7459, 0.9959, 0.1814], ["Ge", 0.5041, 0.7541, 0.1814], ["Ge", 0.7459, 0.4959, 0.1814], ["Ge", 0.125, 0.125, 0.1376], ["Ge", 0.375, 0.375, 0.1376], ["Ge", 0.125, 0.625, 0.1376], ["Ge", 0.375, 0.875, 0.1376], ["Ge", 0.625, 0.125, 0.1376], ["Ge", 0.875, 0.375, 0.1376], ["Ge", 0.625, 0.625, 0.1376], ["Ge", 0.875, 0.875, 0.1376], ["Ge", 0.0027, 0.0003, 0.0919], ["Ge", 0.2404, 0.2521, 0.0929], ["Ge", 0.9976, 0.5019, 0.093], ["Ge", 0.2464, 0.752, 0.0946], ["Ge", 0.4971, 0.0028, 0.0936], ["Ge", 0.7535, 0.2492, 0.0917], ["Ge", 0.5067, 0.4964, 0.0931], ["Ge", 0.7475, 0.7517, 0.0917], ["Ge", 0.1149, 0.3752, 0.049], ["Sn", 0.3657, 0.1267, 0.0426], ["Ge", 0.1267, 0.8743, 0.0493], ["Sn", 0.3756, 0.6259, 0.0468], ["Ge", 0.627, 0.3703, 0.0475], ["Sn", 0.8739, 0.1188, 0.0383], ["Ge", 0.6248, 0.8836, 0.0504], ["Sn", 0.8751, 0.6256, 0.0398], ["Ge", 0.985, 0.2808, 0.9954], ["Ge", 0.2624, 0.9621, 0.9987], ["Ge", 0.9933, 0.7859, 0.9992], ["Ge", 0.2605, 0.4716, 0.0071], ["Ge", 0.5099, 0.2511, 0.0012], ["Ge", 0.7101, 0.0112, 0.9969], ["Ge", 0.4858, 0.7844, 0.0064], ["Ge", 0.759, 0.4684, 0.9961], ["O", 0.388, 0.1576, 0.7144], ["O", 0.822, 0.4896, 0.7277], ["O", 0.1737, 0.6919, 0.5787], ["Mg", 0.8978, 0.4715, 0.5882], ["O", 0.0762, 0.4635, 0.5964], ["O", 0.9436, 0.8661, 0.884], ["O", 0.8272, 0.8173, 0.6478], ["Mg", 0.47, 0.9945, 0.6788], ["O", 0.8813, 0.1467, 0.845], ["Zr", 0.8703, 0.7388, 0.8402], ["O", 0.2849, 0.4964, 0.5536], ["O", 0.7973, 0.4777, 0.6393], ["O", 0.7308, 0.3257, 0.7974], ["Zr", 0.2571, 0.1405, 0.6612], ["Zr", 0.7446, 0.9672, 0.6715], ["Mg", 0.814, 0.865, 0.9263], ["O", 0.4608, 0.702, 0.7274], ["O", 0.0802, 0.0572, 0.8881], ["Mg", 0.8468, 0.5512, 0.9105], ["O", 0.0421, 0.9311, 0.5941], ["O", 0.2071, 0.5011, 0.8576], ["Mg", 0.0829, 0.3658, 0.7398], ["Zr", 0.3605, 0.618, 0.8628], ["Mg", 0.9007, 0.378, 0.6824], ["Zr", 0.0042, 0.0957, 0.6115], ["Zr", 0.602, 0.6238, 0.54], ["O", 0.0749, 0.7658, 0.9514], ["Zr", 0.4922, 0.104, 0.7613], ["Mg", 0.5668, 0.1097, 0.9279], ["O", 0.6185, 0.107, 0.6912], ["O", 0.6133, 0.256, 0.6113], ["O", 0.8714, 0.3746, 0.9757], ["O", 0.0115, 0.5253, 0.9092], ["O", 0.3763, 0.4855, 0.7252], ["Mg", 0.6004, 0.7844, 0.7087], ["O", 0.4346, 0.1166, 0.6342], ["O", 0.1079, 0.6423, 0.4848], ["Zr", 0.7376, 0.2259, 0.7377], ["Zr", 0.0055, 0.1183, 0.7178], ["Mg", 0.6279, 0.4295, 0.6052], ["O", 0.3289, 0.6985, 0.8025], ["O", 0.8456, 0.5394, 0.8483], ["Mg", 0.6582, 0.8881, 0.5346], ["Zr", 0.3445, 0.6414, 0.584], ["O", 0.0339, 0.6818, 0.8366], ["O", 0.0943, 0.0411, 0.6657], ["Zr", 0.0329, 0.496, 0.8441], ["O", 0.8917, 0.2951, 0.5747], ["Mg", 0.7828, 0.2247, 0.6276], ["Zr", 0.1554, 0.8814, 0.6993], ["O", 0.2966, 0.9671, 0.6764], ["Zr", 0.1637, 0.7601, 0.7993], ["O", 0.4397, 0.2447, 0.8085], ["Mg", 0.4376, 0.5813, 0.7716], ["O", 0.0438, 0.3235, 0.8589], ["Zr", 0.7641, 0.6645, 0.6255], ["O", 0.9509, 0.2188, 0.6581], ["O", 0.1584, 0.2274, 0.7078], ["O", 0.929, 0.2707, 0.7433], ["Mg", 0.4406, 0.1077, 0.8515], ["O", 0.7057, 0.9859, 0.9423], ["O", 0.9415, 0.6417, 0.6125], ["Mg", 0.1323, 0.8451, 0.554], ["Zr", 0.4422, 0.5809, 0.6782], ["O", 0.4134, 0.4747, 0.8238], ["Zr", 0.5933, 0.6449, 0.9141], ["O", 0.3577, 0.3766, 0.4741], ["Mg", 0.6919, 0.4799, 0.6893], ["O", 0.882, 0.8737, 0.9817], ["Zr", 0.2933, 0.3357, 0.8312], ["Mg", 0.4003, 0.8463, 0.7669], ["Mg", 0.5315, 0.8294, 0.6068], ["O", 0.5927, 0.8907, 0.6588], ["O", 0.6432, 0.6414, 0.6724], ["O", 0.3567, 0.0545, 0.5447], ["O", 0.9952, 0.4616, 0.7843], ["O", 0.4984, 0.5246, 0.5797], ["O", 0.2483, 0.8376, 0.5071], ["O", 0.2818, 0.5422, 0.64], ["O", 0.0558, 0.253, 0.9457], ["O", 0.3704, 0.3729, 0.9941], ["O", 0.5629, 0.2841, 0.7369], ["Mg", 0.9769, 0.0032, 0.8324], ["O", 0.4228, 0.7157, 0.6348], ["Mg", 0.2792, 0.3823, 0.6069], ["O", 0.7493, 0.8575, 0.7251], ["O", 0.1353, 0.9038, 0.8337], ["O", 0.3907, 0.0796, 0.9109], ["O", 0.5906, 0.1102, 0.9931], ["O", 0.4498, 0.5402, 0.913], ["O", 0.2562, 0.1575, 0.8454], ["Mg", 0.9057, 0.814, 0.748], ["O", 0.5668, 0.9776, 0.5748], ["O", 0.1651, 0.177, 0.6035], ["O", 0.5266, 0.2764, 0.9472], ["Mg", 0.3999, 0.9025, 0.5233], ["O", 0.5128, 0.9395, 0.7374], ["O", 0.6636, 0.1051, 0.7822], ["O", 0.8124, 0.2462, 0.4847], ["O", 0.2333, 0.8816, 0.7576], ["O", 0.7111, 0.5217, 0.9456], ["O", 0.2781, 0.3136, 0.903], ["O", 0.5386, 0.9397, 0.4921], ["O", 0.827, 0.0571, 0.6249], ["Zr", 0.1048, 0.5777, 0.6416], ["O", 0.5127, 0.7038, 0.864], ["Mg", 0.1291, 0.3928, 0.9183], ["O", 0.5966, 0.1318, 0.87], ["O", 0.8263, 0.0746, 0.722], ["Zr", 0.2379, 0.1397, 0.9081], ["Mg", 0.1274, 0.5468, 0.5432], ["Zr", 0.4961, 0.1369, 0.5719], ["Mg", 0.9709, 0.5796, 0.7403], ["Mg", 0.2164, 0.0359, 0.8014], ["O", 0.3729, 0.279, 0.5682], ["O", 0.5274, 0.5107, 0.497], ["Mg", 0.1392, 0.6295, 0.926], ["O", 0.5642, 0.742, 0.9613], ["O", 0.6703, 0.7532, 0.5815], ["O", 0.5815, 0.232, 0.5211], ["O", 0.1064, 0.7497, 0.6628], ["O", 0.0587, 0.1024, 0.7827], ["Zr", 0.5218, 0.2537, 0.6697], ["O", 0.2161, 0.3479, 0.7777], ["O", 0.8441, 0.6715, 0.7806], ["Mg", 0.7176, 0.1788, 0.836], ["O", 0.7671, 0.7135, 0.8956], ["O", 0.9979, 0.451, 0.5083], ["O", 0.7331, 0.5376, 0.5674], ["Zr", 0.7726, 0.5022, 0.7876], ["Mg", 0.5453, 0.3701, 0.7915], ["O", 0.4543, 0.7499, 0.551], ["O", 0.0449, 0.486, 0.6931], ["O", 0.0626, 0.7214, 0.7503], ["O", 0.7977, 0.9151, 0.4954], ["O", 0.5437, 0.4373, 0.6622], ["Mg", 0.9772, 0.1925, 0.8926], ["O", 0.667, 0.7325, 0.4956], ["O", 0.3738, 0.8667, 0.9828], ["Mg", 0.4063, 0.3881, 0.9344], ["O", 0.0051, 0.9353, 0.723], ["Mg", 0.75, 0.9706, 0.7688], ["O", 0.965, 0.0925, 0.5342], ["Mg", 0.247, 0.1778, 0.5491], ["Mg", 0.4214, 0.4087, 0.5337], ["Zr", 0.1133, 0.8806, 0.9007], ["O", 0.6083, 0.5271, 0.7779], ["Mg", 0.312, 0.3255, 0.7236], ["O", 0.8644, 0.8902, 0.8049], ["Mg", 0.9768, 0.2424, 0.8059], ["O", 0.2294, 0.7323, 0.8869], ["O", 0.1934, 0.9868, 0.9492], ["Zr", 0.9512, 0.2702, 0.5192], ["O", 0.0288, 0.8652, 0.5021], ["O", 0.3932, 0.0097, 0.802], ["Mg", 0.9809, 0.8051, 0.6257], ["O", 0.3392, 0.3063, 0.6597], ["O", 0.2077, 0.5044, 0.9565], ["O", 0.1492, 0.2456, 0.5023], ["O", 0.7366, 0.3036, 0.6825]]}, "definitions": "The barrier for holes is the channel's valence edge less the insulator's, and that for electrons is the insulator's conduction edge less the channel's. By our own rule, the glass's valence edge passes over one filled level for every 20 anions, which in oxides usually puts it 0.2 to 0.7 eV under the highest, and with nitrogen can put it further. Its conduction edge passes over up to as many empty levels that are spread over fewer than ten atoms.", "notes_on_the_results": {"caveats": ["The channel has next to no gap in this calculation, and any that the real one has would lower the barrier for electrons."]}, "run_times": ["r²SCAN and HSE06 on the channel's crystal in our DFT code (8 atoms): 55 s on 16 vCPUs (Intel Xeon).", "melt, quench and vibrations of the glass with PET-MAD, 6 runs (113 atoms): 1,947 to 2,046 s each on 4 vCPUs (AMD EPYC).", "r²SCAN relaxation of the glass in our DFT code, 6 runs (113 atoms): 136 to 338 s each on 16 vCPUs (AMD EPYC, Intel Xeon).", "levels of the glass in our DFT code, once with HSE06 and twice with dielectric-dependent PBE0, 6 runs (113 atoms): 216 to 600 s each on 16 vCPUs (AMD EPYC, Intel Xeon).", "melt and quench of the insulator on the channel with PET-MAD, 10 runs (248 atoms): 419 to 1,731 s each on 16 vCPUs (AMD EPYC, Intel Xeon).", "r²SCAN relaxation of the stack in our DFT code, 10 runs (248 atoms): 406 to 639 s each on 16 vCPUs (Intel Xeon)."]}